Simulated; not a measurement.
{"formula": "NbP2O7", "space_group": "Pca2_1", "property": "phonon spectrum", "method": {"name": "harmonic phonons by finite displacements in r²SCAN", "program": "Our DFT code for the forces and phonopy 4.13 for the interpolation, with our own scripts for the force constants and sums", "known_error": "In our tests of r²SCAN, 11 of 136 crystals with a measured structure had an imaginary mode, and in 7 crystals whose lowest mode was at 20i to 73i cm⁻¹, VASP's lay within 9 cm⁻¹ of it."}, "notes": ["The force constants are from frozen waves at 8 distinct wavevectors, on a superlattice that is at least 16 Å across.", "The LO–TO splitting is from Born charges and ε∞ found by perturbation theory in our DFT code with PBEsol+U, on the crystal as relaxed in PBEsol+U, with a U of 3.5 eV on Nb, so the longitudinal modes and the highest frequency are less sure than the rest.", "The optical frequencies at Γ are without the shift of the longitudinal modes.", "The zone's boundary is listed only where a wave doubles the cell.", "The dispersion's lines are in the reciprocal axes of the conventional cell, and run from Γ up to the wave that doubles the primitive cell. A point with * is interpolated, which is least sure for the lowest branches, and can make a real mode imaginary. At ζ = 0 the longitudinal modes have their shift for that direction. Only the lowest and the highest modes are listed, and … stands for the rest.", "A negative frequency is an imaginary one.", "Wavevectors q are in the reciprocal axes of the conventional cell.", "The remaining notes are on the crystal's structure and ground state.", "r²SCAN can choose the wrong magnetic order, or give one to a crystal that really has none."], "caution": "Some of these results are doubtful; see the notes after them.", "values": {"has_imaginary_modes": true, "most_imaginary_frequency_cm-1": -64, "most_imaginary_at": "q = (1/2, 1/2, 1/2)", "highest_frequency_cm-1": 1285, "optical_frequencies_at_gamma_cm-1": [39, 41, 47, 57, 69, 70, 72, 77, 86, 89, 90, 91, 104, 121, 121, 127, 139, 145, 153, 169, 171, 176, 176, 179, 188, 192, 194, 199, 211, 216, 228, 234, 247, 248, 254, 256, 268, 272, 273, 277, 277, 281, 287, 289, 290, 292, 299, 301, 304, 310, 312, 328, 328, 337, 346, 349, 357, 375, 381, 385, 388, 397, 401, 402, 409, 509, 512, 521, 522, 533, 539, 542, 543, 549, 557, 558, 560, 568, 577, 581, 581, 591, 594, 596, 612, 707, 717, 717, 718, 962, 963, 964, 967, 1028, 1054, 1057, 1060, 1062, 1062, 1077, 1131, 1142, 1142, 1145, 1148, 1148, 1151, 1151, 1152, 1159, 1161, 1165, 1166, 1183, 1198, 1236, 1241], "highest_longitudinal_frequency_at_gamma_cm-1": 1285, "frequencies_at_zone_boundary_cm-1": {"q = (1/2, 1/2, 1/2)": [-64, -64, -64, -64, 67, 67, 67, 67, 89, 89, 89, 89, 101, 101, 101, 101, 109, 109, 109, 109, 158, 158, 158, 158, 182, 182, 182, 182, 214, 214, 214, 214, 244, 244, 244, 244, 256, 256, 256, 256, 273, 273, 273, 273, 282, 282, 282, 282, 324, 324, 324, 324, 337, 337, 337, 337, 363, 363, 363, 363, 374, 374, 374, 374, 400, 400, 400, 400, 499, 499, 499, 499, 552, 552, 552, 552, 559, 559, 559, 559, 576, 576, 576, 576, 584, 584, 584, 584, 720, 720, 720, 720, 994, 994, 994, 994, 1030, 1030, 1030, 1030, 1102, 1102, 1102, 1102, 1141, 1141, 1141, 1141, 1149, 1149, 1149, 1149, 1163, 1163, 1163, 1163, 1234, 1234, 1234, 1234], "q = (1/2, 1/2, 0)": [-54, -54, -31, -31, 5, 5, 46, 46, 74, 74, 90, 90, 105, 105, 118, 118, 129, 129, 137, 137, 151, 151, 166, 166, 171, 171, 186, 186, 212, 212, 221, 221, 234, 234, 237, 237, 246, 246, 251, 251, 270, 270, 274, 274, 288, 288, 295, 295, 316, 316, 320, 320, 335, 335, 342, 342, 344, 344, 346, 346, 376, 376, 385, 385, 398, 398, 405, 405, 504, 504, 507, 507, 546, 546, 548, 548, 565, 565, 570, 570, 574, 574, 580, 580, 581, 581, 586, 586, 716, 716, 721, 721, 990, 990, 996, 996, 1030, 1030, 1038, 1038, 1084, 1084, 1098, 1098, 1141, 1141, 1145, 1145, 1151, 1151, 1154, 1154, 1162, 1162, 1173, 1173, 1227, 1227, 1236, 1236], "q = (0, 1/2, 1/2)": [-48, -48, -46, -46, -6, -6, 33, 33, 72, 72, 87, 87, 106, 106, 117, 117, 131, 131, 136, 136, 154, 154, 169, 169, 179, 179, 182, 182, 200, 200, 213, 213, 235, 235, 236, 236, 250, 250, 263, 263, 272, 272, 277, 277, 285, 285, 286, 286, 320, 320, 321, 321, 330, 330, 335, 335, 350, 350, 351, 351, 377, 377, 378, 378, 402, 402, 405, 405, 505, 505, 509, 509, 546, 546, 549, 549, 562, 562, 566, 566, 573, 573, 574, 574, 587, 587, 588, 588, 714, 714, 722, 722, 992, 992, 994, 994, 1031, 1031, 1036, 1036, 1088, 1088, 1094, 1094, 1140, 1140, 1142, 1142, 1154, 1154, 1156, 1156, 1165, 1165, 1169, 1169, 1226, 1226, 1233, 1233], "q = (0, 1/2, 0)": [-47, -41, -41, -34, 38, 56, 61, 65, 70, 71, 85, 88, 94, 97, 109, 119, 125, 132, 134, 141, 144, 145, 170, 171, 182, 184, 196, 196, 198, 203, 204, 213, 214, 223, 238, 241, 246, 259, 261, 262, 265, 272, 278, 282, 285, 289, 295, 300, 302, 305, 315, 325, 327, 327, 332, 334, 336, 337, 345, 348, 380, 381, 381, 382, 399, 402, 402, 410, 506, 509, 520, 527, 538, 539, 539, 540, 568, 570, 571, 572, 573, 574, 576, 580, 583, 587, 591, 592, 712, 715, 720, 722, 989, 990, 993, 997, 1023, 1029, 1042, 1054, 1069, 1080, 1132, 1137, 1141, 1144, 1146, 1148, 1148, 1148, 1156, 1156, 1161, 1166, 1167, 1168, 1185, 1208, 1239, 1239], "q = (1/2, 0, 1/2)": [-47, -47, -47, -47, 22, 22, 22, 22, 85, 85, 85, 85, 104, 104, 104, 104, 129, 129, 129, 129, 158, 158, 158, 158, 185, 185, 185, 185, 218, 218, 218, 218, 234, 234, 234, 234, 249, 249, 249, 249, 271, 271, 271, 271, 287, 287, 287, 287, 321, 321, 321, 321, 336, 336, 336, 336, 342, 342, 342, 342, 379, 379, 379, 379, 402, 402, 402, 402, 506, 506, 506, 506, 550, 550, 550, 550, 562, 562, 562, 562, 571, 571, 571, 571, 596, 596, 596, 596, 717, 717, 717, 717, 964, 964, 964, 964, 1049, 1049, 1049, 1049, 1101, 1101, 1101, 1101, 1142, 1142, 1142, 1142, 1148, 1148, 1148, 1148, 1165, 1165, 1165, 1165, 1234, 1234, 1234, 1234], "q = (1/2, 0, 0)": [-45, -45, 41, 41, 48, 48, 59, 59, 70, 70, 75, 75, 85, 85, 110, 110, 127, 127, 131, 131, 144, 144, 172, 172, 184, 184, 186, 186, 200, 200, 216, 216, 225, 225, 237, 237, 250, 250, 263, 263, 271, 271, 279, 279, 284, 284, 290, 290, 303, 303, 319, 319, 326, 326, 329, 329, 334, 334, 354, 354, 376, 376, 388, 388, 397, 397, 405, 405, 502, 502, 528, 528, 540, 540, 546, 546, 558, 558, 562, 562, 572, 572, 581, 581, 588, 588, 602, 602, 712, 712, 719, 719, 963, 963, 966, 966, 1039, 1039, 1057, 1057, 1081, 1081, 1100, 1100, 1140, 1140, 1145, 1145, 1149, 1149, 1155, 1155, 1163, 1163, 1175, 1175, 1223, 1223, 1247, 1247], "q = (0, 0, 1/2)": [-38, -38, -35, -35, 52, 52, 60, 60, 64, 64, 81, 81, 94, 94, 121, 121, 122, 122, 137, 137, 140, 140, 164, 164, 173, 173, 184, 184, 207, 207, 220, 220, 228, 228, 230, 230, 249, 249, 266, 266, 268, 268, 271, 271, 287, 287, 292, 292, 306, 306, 319, 319, 326, 326, 328, 328, 336, 336, 348, 348, 375, 375, 385, 385, 402, 402, 405, 405, 508, 508, 524, 524, 545, 545, 547, 547, 555, 555, 558, 558, 568, 568, 580, 580, 591, 591, 603, 603, 714, 714, 718, 718, 963, 963, 965, 965, 1040, 1040, 1058, 1058, 1087, 1087, 1095, 1095, 1141, 1141, 1142, 1142, 1154, 1154, 1157, 1157, 1160, 1160, 1173, 1173, 1225, 1225, 1239, 1239]}, "dispersion_cm-1": {"(ζ, 0, 0)": {"ζ = 0": [0, 0, 0, 40, 41, 47, 57, 69, 70, 72, 77, 86, 90, 90, 91, 104, 121, 122, "…", 1183, 1198, 1236, 1241, 1285], "ζ = 1/4*": [-43, 20, 27, 30, 32, 50, 51, 63, 70, 71, 71, 79, 92, 104, 108, "…", 1181, 1208, 1233, 1240, 1270], "ζ = 3/8*": [-50, -27, 31, 40, 42, 50, 54, 60, 67, 68, 75, 83, 88, 93, 109, "…", 1178, 1215, 1229, 1241, 1257], "ζ = 1/2": [-45, -45, 41, 41, 48, 48, 59, 59, 70, 70, 75, 75, 85, 85, 110, 110, 127, 127, 131, 131, 144, 144, 172, 172, 184, 184, 186, 186, 200, 200, "…", 1155, 1155, 1163, 1163, 1175, 1175, 1223, 1223, 1247, 1247]}, "(0, ζ, 0)": {"ζ = 0": [0, 0, 0, 39, 41, 47, 57, 69, 70, 72, 77, 86, 89, 90, 91, 105, 121, "…", 1183, 1193, 1231, 1236, 1241], "ζ = 1/4*": [-39, -27, 13, 33, 42, 42, 50, 56, 65, 72, 82, 91, 92, 100, 108, "…", 1180, 1189, 1218, 1237, 1241], "ζ = 1/2": [-47, -41, -41, -34, 38, 56, 61, 65, 70, 71, 85, 88, 94, 97, 109, "…", 1168, 1185, 1208, 1239, 1239]}, "(0, 0, ζ)": {"ζ = 0": [0, 0, 0, 39, 41, 47, 57, 69, 71, 72, 77, 86, 89, 90, 91, 104, 121, "…", 1183, 1198, 1236, 1241, 1283], "ζ = 1/4*": [-35, -15, -13, 33, 36, 47, 48, 68, 69, 69, 81, 84, 95, 100, 101, "…", 1180, 1208, 1233, 1237, 1266], "ζ = 3/8*": [-43, -39, -22, 15, 44, 48, 49, 66, 67, 71, 74, 89, 93, 98, 111, "…", 1177, 1217, 1231, 1233, 1251], "ζ = 1/2": [-38, -38, -35, -35, 52, 52, 60, 60, 64, 64, 81, 81, 94, 94, 121, 121, 122, 122, 137, 137, 140, 140, 164, 164, 173, 173, 184, 184, 207, 207, "…", 1157, 1157, 1160, 1160, 1173, 1173, 1225, 1225, 1239, 1239]}}, "density_of_states": {"bin_width_cm-1": 100, "percent_of_modes": [8, 13, 16, 15, 3, 16, 0, 3, 0, 3, 6, 11, 3], "percent_imaginary": 3.0}, "mean_frequency_cm-1": null, "zero_point_energy_meV_per_atom": null, "vibrational_entropy_J_per_K_mol_atoms": null, "isochoric_heat_capacity_J_per_K_mol_atoms": null}, "structure": {"cell": {"a": 8.377, "b": 8.246, "c": 8.412}, "sites": [["Nb", "4a", 0.0078, 0.2471, 0], ["P", "4a", 0.0993, 0.3609, 0.3898], ["P", "4a", 0.1147, 0.8531, 0.1071], ["O", "4a", 0.0344, 0.7386, 0.9792], ["O", "4a", 0.0419, 0.8242, 0.2675], ["O", "4a", 0.0656, 0.3428, 0.2155], ["O", "4a", 0.0753, 0.5368, 0.4411], ["O", "4a", 0.0801, 0.0265, 0.0518], ["O", "4a", 0.2102, 0.815, 0.5976], ["O", "4a", 0.2392, 0.2988, 0.9359]], "relaxed_in": "r²SCAN", "starting_structure": "a calculated one from the Materials Project"}, "ground_state": {"method": "r²SCAN", "program": "our DFT code", "energy_above_hull_meV_per_atom": 31, "magnetic_order": "ferromagnetic", "kind_of_order_is_decided_in_this_method": false}, "notes_on_the_results": {"notes": ["There are imaginary modes at 7 of the 8 wavevectors that were calculated. The lowest calculated mode is 64i cm⁻¹ at q = (1/2, 1/2, 1/2). It has 92% of its kinetic energy on O. O moves furthest. So the crystal would distort at 0 K, unless zero-point motion prevents it. Heat can make such a structure stable, which harmonic phonons can't show.", "The sums over the modes don't count as values, since they need every mode to be real. With every imaginary mode, which is 3.0% of all, taken as a real one of the same size, the sums over the zone give a mean frequency of 503 cm⁻¹, a zero-point energy of 93.5 meV per atom, and at 298 K an entropy of 18.3 and a heat capacity of 16.1 J/(K·mol of atoms). The lowest gap in the spectrum runs from 410 to 499 cm⁻¹.", "The forces are those of its calculated ferromagnetic order at 0 K.", "The remaining notes are on the crystal's structure and ground state.", "The crystal's relaxation began in space group Pa-3 with 40 atoms in the primitive cell, and didn't keep that symmetry.", "Another structure of this formula, one built by analogy with a form of VP₂O₇, in space group P2_1, lies 15 meV per atom below the crystal.", "The magnetic order is undecided, since an order that lay near or below parallel spins in rougher runs has no final run on this structure.", "Without a U, the gap in r²SCAN of a compound with moments on an open d shell can be several times too narrow."]}, "run_times": {"this_property": ["Our DFT code, r²SCAN single point, 272 runs (spin-polarised): from 69 s (40 atoms, 128 k-points) to 16 min (80 atoms, 64 k-points) on 16 vCPUs, summing to 20 h.", "Our DFT code, PBEsol+U single point, 4 runs (spin-polarised): from 15 s (80 atoms, 8 k-points) to 94 s (80 atoms, 48 k-points) on 16 vCPUs, summing to 3.1 min.", "Our DFT code, PBEsol+U search for the lowest filling of the orbitals (80 atoms, 4 k-points, spin-polarised, light settings): 3.0 min on 16 vCPUs (AMD EPYC).", "Our DFT code, PBEsol+U relaxation (80 atoms, 8 k-points, spin-polarised, 7 steps): 64 s on 16 vCPUs (Intel Xeon).", "Our DFT code, PBEsol+U single point with band energies, 2 runs (40 atoms, 96 k-points, spin-polarised): 51 s (bands at 42 k-points) and 56 s (bands at 8 k-points) on 16 vCPUs.", "Our DFT code, PBEsol+U DFPT permittivity and Born charges with their ground state (40 atoms, 36 k-points, further k-points of its own for the field's response, spin-polarised): 2.8 min on 16 vCPUs (Intel Xeon).", "phonopy, phonon spectrum and thermal properties from given force constants (40 atoms): 12 s on 4 vCPUs (AMD EPYC).", "phonopy, phonon density of states from given force constants (40 atoms): 4 s on 4 vCPUs (AMD EPYC).", "phonopy, phonon dispersion from given force constants (40 atoms): 3 s on 4 vCPUs (AMD EPYC).", "Together these used 328 vCPU-hours."]}}